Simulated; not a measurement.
{"formula": "Ti4AuGeC2", "space_group": "P-6m2", "property": "plasma frequency and Fermi velocity", "method": {"name": "r²SCAN", "program": "The DFT code and BoltzTraP2 26.3.1", "known_error": "In our tests on 28 metals, its plasma frequencies missed the measured ones by 13% in the median and were mostly too high, most of all in the magnets Fe and FeSn, at 1.7 and 2.6 times the measured."}, "notes": ["BoltzTraP2 interpolated the bands from 364 irreducible k-points. The sums over the Fermi surface are at 300 K, without spin–orbit coupling. The plasma frequency is Drude's, unscreened. All electrons are taken to have one mean free path λ, which isn't calculated. Correlations that make electrons heavier are left out."], "structure": {"cell": {"a": 3.074, "c": 13.271}, "sites": [["Ti", "2g", 0, 0, 0.343], ["Ti", "2h", "1/3", "2/3", 0.1686], ["Au", "1a", 0, 0, 0], ["Ge", "1d", "1/3", "2/3", 0.5], ["C", "2i", "2/3", "1/3", 0.2554]], "relaxed_in": "r²SCAN", "starting_structure": "a calculated one from the Open Quantum Materials Database"}, "values": {"plasma_frequency_eV": 3.03, "rms_fermi_velocity_1e5_m_per_s": 2.72, "resistivity_times_mean_free_path_1e-16_ohm_m2": 17.3, "lowest_plasma_frequency_eV": 2.57, "highest_plasma_frequency_eV": 3.24, "resistivity_times_mean_free_path_along_best_axis_1e-16_ohm_m2": 16.0, "resistivity_times_mean_free_path_along_worst_axis_1e-16_ohm_m2": 20.6}, "ground_state": {"method": "r²SCAN", "program": "dft", "energy_above_hull_meV_per_atom": 34, "magnetic_order": "none"}, "notes_on_the_results": {"notes": ["The plasma frequency is 3.24 eV in the ab plane and 2.57 along c, with a root mean square of 3.03. On their own k-mesh, these sums have 0.65 states per eV and atom at the Fermi level.", "The resistivity times λ is 16.0 × 10⁻¹⁶ Ω m² in the ab plane and 20.6 along c, with a harmonic mean of 17.3."]}, "run_times": {"this_property": ["r²SCAN single point with band energies, 2 runs (8 atoms, 507 k-points): 11 s (bands at 81 k-points) and 16 s (bands at 144 k-points) on 4 vCPUs (AMD EPYC).", "r²SCAN single point with band energies, 3 runs (8 atoms, 507 k-points): from 8 s (bands at 320 k-points) to 10 s (bands at 364 k-points) on 16 vCPUs (AMD EPYC), summing to 26 s.", "BoltzTraP2, band interpolation and Boltzmann transport, 3 runs (8 atoms, 5 bands): from 4 s (81 irreducible k-points) to 6 s (364 irreducible k-points) on 4 vCPUs (AMD EPYC), summing to 15 s.", "Together these used 9.7 vCPU-minutes."]}}